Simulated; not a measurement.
{"formula": "Mg4ZrRh5", "space_group": "P4/mmm", "property": "optical response and colour of a metal", "method": {"name": "r²SCAN", "program": "dft", "known_error": "In our tests on 21 metals, its reflectance near 633 nm missed the measured one by 4 percentage points in the median, but by 19 to 28 in copper, TiN and AuAl₂, and in an earlier test by 38 in VN."}, "notes": ["The spectrum is that of independent particles, without local fields or spin–orbit coupling. The free electrons' damping isn't calculated, but taken as 0.1 eV. The transitions between bands are smeared by 0.1 eV, and their lifetimes, which would smooth peaks and dips, are left out.", "A reflectance is a flat surface's at normal incidence, and the colour is that of its mirror reflection in daylight. They and ε are means over polarisations. The film is free-standing and has that mean ε, and the sunlight is AM1.5G. The sphere is far smaller than the wavelength, and a value for a range is a mean over photon energy.", "The lowest plasmon is taken as the first energy at which ε₁ rises through zero with an ε₂ under 2, or under 5 if that zero is sharp. The strongest peak of energy loss can lie far higher. Over 8 eV ε₁ often grazes zero, so the plasmon can be many eV wide, and another zero could have counted. Its energy hasn't been tested against measurement."], "values": {"unscreened_plasma_energy_of_free_electrons_eV": 5.22, "least_unscreened_plasma_energy_over_polarisations_eV": 4.96, "polarisation_of_plasmon_and_onset": "none, as they are those of the mean ε", "lowest_plasmon_eV": 14.44, "interband_onset_eV": null, "reflectance_percent": {"450 nm": 49, "550 nm": 52, "633 nm": 54, "650 nm": 54}, "permittivity_at_633_nm": {"ε1": -3.7, "ε2": 15}, "interband_ε2": {"0.5 eV": 66, "0.75 eV": 41, "1 eV": 29, "1.25 eV": 17, "1.5 eV": 15, "2 eV": 14, "3 eV": 10, "5 eV": 8.8}, "plasmonic_quality_−ε1/ε2_at_633_nm": 0.25, "colour_CIELAB": {"L*": 77, "a*": 1, "b*": 3, "C*": 3}, "sunlight_absorbed_by_an_opaque_piece_percent": 38, "daylight_through_a_10_nm_film_percent": 32, "width_of_hyperbolic_range_eV": 0.0, "absorption_of_a_small_sphere_in_water_um2_per_um3": {"400 to 700 nm": 21, "700 to 1350 nm": 6.4}, "mean_interband_ε2_from_800_to_2500_nm": 30}, "structure": {"cell": {"a": 3.169, "c": 15.369}, "sites": [["Mg", "2g", 0, 0, 0.2091], ["Mg", "2g", 0, 0, 0.4021], ["Zr", "1a", 0, 0, 0], ["Rh", "1d", 0.5, 0.5, 0.5], ["Rh", "2h", 0.5, 0.5, 0.1022], ["Rh", "2h", 0.5, 0.5, 0.3025]], "relaxed_in": "r²SCAN", "starting_structure": "a calculated one from the Alexandria database"}, "ground_state": {"method": "r²SCAN", "program": "dft", "energy_above_hull_meV_per_atom": 52, "magnetic_order": "none"}, "notes_on_the_results": {"notes": ["The free electrons' plasma energy is 5.22 eV (5.3 across c and 5.0 along c). The mean ε₁ first rises through zero at 3.58 eV, but with an ε₂ of 8.5 that is too damped to count as a plasmon. The lowest zero that is sharp, or has little loss, is the plasmon at 14.44 eV.", "Up to 8 eV, the mean ε₂ of the transitions between bands has a local peak of 10 at 4.7 eV. It is already over 1 at 0.3 eV, the lowest energy that is looked at, so no onset is given. A clear window, in which it stays under 1 just above the plasmon, is looked for only where the plasmon lies under 5 eV.", "At 633 nm, depending on the polarisation, it reflects 57% across c and 49% along c, a contrast of 8 points.", "The absorption of a small sphere of it in water has no strong, clear peak between 0.5 and 5 eV, but rises to 60 μm² per μm³ by 5 eV. The sphere's plasmon needs ε₁ near −3.5 and a small ε₂.", "From 3.85 eV to 4.16 eV, ε₁ is negative for one polarisation and positive for another, and that is the widest of several such stretches. But to count as hyperbolic it has to be larger in size than ε₂ in both, and no such range is 0.05 eV wide. Within that stretch it comes nearest at 4.00 eV, where ε is −0.48 + 9.0i across c and 0.80 + 7.3i along c."]}, "run_times": {"this_property": ["r²SCAN single point with independent-particle optics (10 atoms, 392 k-points, 147 bands, k·p interpolation between the k-points): 66 s on 4 vCPUs (AMD EPYC)."]}}